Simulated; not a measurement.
{"formula": "Tm6ReO12", "space_group": "R-3", "property": "magnetic ordering temperature, exchange couplings and magnons", "method": {"name": "r²SCAN fit to collinear orders' energies, with a classical Monte Carlo", "program": "Our DFT code and UppASD 6.0.2", "known_error": "On insulators in our tests, it came within a quarter of the measured ordering temperature for 8 of 17, and was mostly too high."}, "notes": ["These values belong to the calculated collinear order, which may well not be the real one, and another order would have others.", "The couplings are from the energies of collinear orders, with the relaxed crystal held. 6 runs were made, in cells of up to 38 atoms. The k-meshes have 40 to 50 points.", "The model leaves out anisotropy, which can hold a collinear order against a small gain.", "The Curie–Weiss temperature is much rougher than an ordering temperature, and can have the wrong sign where couplings compete.", "A coupling's neighbours are the number of such pairs that an atom of its first site has, on average.", "With the same couplings, quantum spins S would have mean-field and Curie–Weiss temperatures (S + 1)/S times as large as these classical ones.", "The values leave out spin–orbit coupling.", "The remaining notes are on the crystal's structure and ground state.", "Tm is calculated as trivalent, with its 4f electrons held in the core, so their moment and levels are left out. Its PAW file is pslibrary's, regenerated with an added f projector that was set by agreement with VASP.", "Tm's empty 4f level may really lie below the conduction band, and narrow the gap.", "The ground state's values with spin–orbit coupling are our DFT code's without it, plus the changes that VASP finds in r²SCAN, since our DFT code can't add it with our PAW files that hold 4f electrons in the core.", "The magnetic orders were compared without spin–orbit coupling, which is strong on Re, and can change which is lowest.", "r²SCAN can choose the wrong magnetic order, or give one to a crystal that really has none."], "caution": "Some of these results are doubtful; see the notes after them.", "values": {"curie_temperature_without_4f_moments_K": null, "mean_field_temperature_without_4f_moments_K": null, "curie_weiss_temperature_without_4f_moments_K": -0.32, "model_keeps_the_order": false, "magnon_bandwidth_meV": null, "mean_spins_with_what_they_induce_μB": {"Re": 1.0}, "chief_couplings": [{"pair": "Re–Re", "distance_Å": 6.32, "neighbours": 6, "J_meV": 0.02}, {"pair": "Re–Re", "distance_Å": 8.23, "neighbours": 6, "J_meV": 0.0}, {"pair": "Re–Re", "distance_Å": 9.12, "neighbours": 2, "J_meV": -0.12}]}, "structure": {"cell": {"a": 9.605, "c": 9.116}, "sites": [["Tm", "18f", 0.0405, 0.2536, 0.6433], ["Re", "3a", 0, 0, 0], ["O", "18f", 0.0315, 0.2221, 0.3992], ["O", "18f", 0.0368, 0.1863, 0.8882]], "relaxed_in": "r²SCAN", "starting_structure": "a measured one from the Crystallography Open Database"}, "ground_state": {"method": "r²SCAN", "program": "our DFT code", "energy_above_hull_meV_per_atom": 0, "magnetic_order_without_4f_moments": "ferromagnetic", "kind_of_order_is_decided_in_this_method": false}, "notes_on_the_results": {"notes": ["They are fitted to E = −Σ J e·e over pairs of unit vectors, so a positive J favours parallel spins. There are 3 couplings, out to 9.1 Å, which take in those of longer bonds. They have as many terms as there are energies, so nothing tests the fit. The 4f spins of Tm are left out, since those electrons are held in the core. So these results are for the other spins alone. In the real crystal the 4f spins couple to those, which can change the order, its temperature and its magnons, most where the other spins' own couplings are weak. One of the orders lies 0.18 meV per spin below the calculated order.", "All of one atom's couplings add up to: Re −0.08 meV.", "Cooled in UppASD, the model ends in a spiral with a period of about 20 Å, 0.19 meV per spin below this order. In that state the Re–Re pairs at 6.32 Å that are parallel in this order have a mean cosine of +0.57, and the Re–Re pairs at 9.12 Å that are parallel in this order have a mean cosine of −0.97.", "In a classical Monte Carlo (UppASD) the cooled state orders at 0.53 K, against 1.1 K in mean field. Since that state isn't the collinear order that was calculated, neither of its temperatures is given as a value. The order's stiffness depends on distant couplings, which stand in for all longer ones, so the Monte Carlo's figure is rough.", "The remaining notes are on the crystal's structure and ground state.", "The magnetic order is undecided, since the lowest states are too close to rank with confidence.", "Without a U, the gap in r²SCAN of a compound with moments on an open d shell can be several times too narrow."]}, "run_times": {"this_property": ["Our DFT code, r²SCAN single point, 6 runs (38 atoms, spin-polarised): from 14 s (50 k-points) to 36 s (48 k-points) on 16 vCPUs (AMD EPYC), summing to 2.3 min.", "UppASD, classical Heisenberg Monte Carlo temperature scan with the model's ground state (1 spin and 7 couplings per cell, supercells of some thousands of spins): 24 s on 16 vCPUs (AMD EPYC).", "Together these used 44 vCPU-minutes."]}}